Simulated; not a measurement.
{"formula": "NiMn2O4", "space_group": "Imma", "property": "orbital make-up of the electronic states", "method": {"name": "r²SCAN+U (U = 2.4 eV on Ni and 1.7 eV on Mn), with Löwdin's projections of the states", "program": "our DFT code", "known_error": "In our tests on eleven compounds of Cr to Ni, VASP's U, which acts on other orbitals than our DFT code's, gave the d states 1 to 9 points more of the valence edge, in one made the lowest empty state another band's, and moved the d states' centre up by up to 0.4 eV and the anion's p down by up to 0.6 in the five where those were compared, while another choice of orbitals often changes a share by 10 to 60% of itself."}, "notes": ["Our DFT code projects the states on free atoms' orbitals, made orthogonal by Löwdin's method, and our own script averages over energy, so counts and shares are approximate.", "A shell's centre is the mean energy of the middle 80% of its filled states, over all its element's atoms, and its marks are the means around their 10% and 90% points. Its count includes its share of the bonds, so a formally empty shell has one too.", "What a shell has below the lowest energy that is counted, as in the 2s bands of N, O and F, is left out, so its count can be short.", "Energies are from the valence-band top, and states are counted down to −12 eV. A shell may have gaps between its marks, so its centre is a mean and needn't be a level. Weight in a distant band can pull a mark far out, and the centre too.", "The U lowers the filled states of the shell that it acts on and raises the empty ones, so these figures depend on its size.", "The shares of the highest filled and the lowest empty state are means over any states that are degenerate with them. Those within 0.3 eV can differ, since a flatter band nearby can outweigh that state.", "The rest of the states lies in shells that aren't named, such as most elements' outer s, or in no orbital, as between the atoms. Most metals' empty p shells aren't projected on, so their neighbours' counts and shares take in part of that weight.", "The remaining notes are on the crystal's structure and ground state.", "In our tests on oxides, the gap in r²SCAN with a U missed measured ones by 0.5 eV on average, and was about as often too wide as too narrow.", "r²SCAN+U can choose the wrong magnetic order, or give one to a crystal that really has none."], "structure": {"cell": {"a": 5.885, "b": 5.921, "c": 8.516}, "sites": [["Ni", "4a", 0, 0, 0], ["Mn", "4c", 0.25, 0.25, 0.25], ["Mn", "4e", 0, 0.25, 0.6149], ["O", "8h", 0, 0.0324, 0.2468], ["O", "8i", 0.2329, 0.25, 0.027]], "relaxed_in": "r²SCAN+U (U = 2.4 eV on Ni and 1.7 eV on Mn)", "starting_structure": "a calculated one from the Materials Project"}, "values": {"filled_shells": {"Ni 3d": {"electrons_per_atom": 8.2, "centre_eV": -2.85, "lower_mark_eV": -5.7, "upper_mark_eV": -1.1}, "Mn 3d": {"electrons_per_atom": 5.0, "centre_eV": -3.76, "lower_mark_eV": -6.5, "upper_mark_eV": -1.0}, "O 2p": {"electrons_per_atom": 5.1, "centre_eV": -4.02, "lower_mark_eV": -6.3, "upper_mark_eV": -1.2}}, "shares_within_0.3_eV_of_the_valence_band_top_percent": {"O 2p": 50, "Mn 3d": 35, "Ni 3d": 11, "the rest": 3}, "shares_within_0.3_eV_of_the_conduction_band_bottom_percent": {"Mn 3d": 52, "O 2p": 37, "Ni 3d": 2, "the rest": 10}, "shares_of_the_highest_filled_state_percent": {"O 2p": 55, "Mn 3d": 42, "the rest": 3}, "shares_of_the_lowest_empty_state_percent": {"Mn 3d": 54, "O 2p": 32, "Ni 3d": 2, "the rest": 12}, "other_spins_edge_below_the_valence_band_top_eV": 0.17, "other_spins_edge_above_the_conduction_band_bottom_eV": 1.31, "top_and_bottom_have_opposite_spins": false}, "ground_state": {"method": "r²SCAN+U", "program": "our DFT code", "energy_above_hull_meV_per_atom": 17, "magnetic_order": "ferrimagnetic"}, "notes_on_the_results": {"notes": ["The remaining notes are on the crystal's structure and ground state.", "The crystal lies 17 meV per atom above another structure of this formula, one built by analogy with a form of NiAl₂O₄, in space group P4_122."]}, "run_times": {"this_property": ["Our DFT code, r²SCAN+U single point with density of states (14 atoms, 7×7×7 k-mesh, 13×13×13 k-mesh for the density of states, spin-polarised): 65 s on 16 vCPUs (AMD EPYC)."]}}